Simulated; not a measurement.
{"material": "amorphous Ti₇₂Al₂₂Zr₆ oxide", "family": "amorphous high-κ oxides", "design": {"base": "Ti", "second": "Zr", "second_percent": 6, "third": "Al", "third_percent": 22, "fourth": null, "fourth_percent": 0, "nitrogen": 0}, "nominal_atomic_percent": {"Al": 7.61, "O": 65.4, "Ti": 24.91, "Zr": 2.08}, "method": "One cell of this glass, which learned potentials quenched from the melt and DFT then relaxed. One cell's values scatter about the glass's. Springs kept the hot anions from pairing. So fast a quench leaves more disorder than a real glass has, and the composition may really crystallise or unmix. VASP then calculated the cells in r²SCAN+rVV10 at one k-point, without spin. A cell counts as relaxed if no force is over 0.15 eV/Å. A learned potential proposes how the ions follow a strain or a field, and directions in which it slides are pinned. That can leave one cell's modulus a fifth too high. The moduli are Voigt's averages, an upper bound. Neighbours are counted within 1.32 times the cation's usual distance to its three nearest anions, and their means are over the cations. The mean bond length averages each kind of bond's median. The formation energy is from the elements' crystals and molecules, whose runs had their own cutoff and k-meshes, with no correction. The electrons' responses are plain r²SCAN's. The spectrum is of independent electrons on a finer mesh, with the empty bands raised by HSE06's shift. Tauc's line is fitted where α is 30,000 to 200,000 per cm, and no gap is given where it ends well below the cells' lowest transitions. The index is at 633 nm, from ε∞ in a finite field, with that spectrum's dispersion.", "check_against_measurements": {"summary": "Against measurements on dense films and bulk glasses of oxides and oxynitrides, this method's mean error, and its root-mean-square error in a change, were: density 1% low and 5% (45 cases); Young's modulus 18% low and 21% (29 cases); index 1% high and 3% (34 cases); dielectric constant κ 3% low and 37% (76 cases); Tauc gap 13% low and 23% (31 cases, and 1 with no value). Over amorphous materials of all sorts, they were 1% high and 2% for 50 bond lengths, and 1% high and 13% for 53 coordination numbers. No formation energy or thermal conductivity was compared.", "properties": {"density": {"bar": "met", "least_change_taken_as_resolved": "12%"}, "Young's modulus": {"bar": "missed, with an error in a change of 21% (23% among films), against a bar of 11% and 64% for predicting no change", "least_change_taken_as_resolved": "26%"}, "refractive index": {"bar": "missed, with an error in a change of 4.1% among films, against a bar of 3.5% and 19% for predicting no change", "least_change_taken_as_resolved": "7%"}, "dielectric constant κ": {"bar": "missed, with an error in a change of 37% (45% among films), against a bar of 15% and 90% for predicting no change", "least_change_taken_as_resolved": "57%"}, "Tauc gap": {"bar": "missed, with an error in a change of 23%, against a bar of 9% and 39% for predicting no change", "least_change_taken_as_resolved": "26%"}, "mean bond length": {"bar": "missed, with an error in a change of 2.7% among films, against a bar of 2% and 22% for predicting no change", "least_change_taken_as_resolved": "4%"}, "mean coordination number": {"bar": "missed, with an error in a change of 13% (15% among films), against a bar of 10% and 69% for predicting no change", "least_change_taken_as_resolved": "17%"}}}, "atoms_in_the_cell": {"Al": 8, "O": 68, "Ti": 26, "Zr": 2}, "density_g_per_cm3": 3.883, "youngs_modulus_gpa": 119.949, "mean_coordination": 5.444, "mean_bond_length_angstrom": 1.928, "formation_energy_ev_per_atom": -3.285, "static_dielectric_constant": 27.443, "refractive_index": 2.258, "tauc_gap_ev": 4.058, "bulk_modulus_gpa": 103.862, "shear_modulus_gpa": 45.869, "electronic_dielectric_constant": 4.828, "hse06_gap_between_levels_at_gamma_ev": 4.186, "failures": [], "structure_from_the_learned_potential": {"cubic_cell_side_angstrom": 10.515, "positions_angstrom": {"Al": [[3.458, 8.751, 4.654], [9.447, 9.002, 2.838], [2.64, 5.967, 6.433], [9.501, 0.145, 0.636], [1.267, 10.21, 4.297], [5.123, 6.623, 5.069], [1.084, 7.081, 8.979], [0.257, 8.046, 5.651]], "O": [[3.291, 0.283, 7.94], [6.707, 6.956, 5.721], [2.414, 4.459, 5.487], [1.159, 6.502, 5.446], [4.387, 5.535, 7.201], [5.436, 4.854, 1.532], [1.873, 9.293, 5.752], [9.818, 3.661, 8.626], [0.247, 4.053, 0.99], [5.624, 1.507, 7.275], [3.228, 9.973, 0.204], [9.184, 7.177, 5.6], [7.835, 1.134, 4.792], [9.266, 2.253, 6.536], [4.01, 0.862, 2.175], [1.615, 5.306, 2.613], [5.405, 9.026, 1.058], [2.88, 3.81, 10.222], [9.19, 4.585, 5.671], [4.142, 2.411, 5.285], [8.683, 2.557, 2.912], [7.147, 7.23, 1.638], [7.896, 8.2, 7.634], [0.205, 8.736, 3.983], [6.636, 1.375, 0.926], [2.48, 8.347, 8.879], [9.498, 9.486, 6.188], [7.911, 8.529, 3.781], [4.39, 10.121, 5.33], [9.686, 7.777, 1.569], [2.587, 9.443, 3.221], [5.038, 8.215, 7.753], [9.82, 5.754, 3.424], [10.382, 0.725, 4.084], [2.408, 1.152, 4.325], [5.034, 4.903, 4.779], [7.502, 2.556, 8.571], [6.772, 10.023, 6.426], [3.559, 7.249, 5.572], [0.45, 10.294, 8.637], [1.809, 1.85, 1.434], [6.017, 10.368, 3.246], [0.521, 8.076, 7.473], [9.475, 1.754, 10.467], [1.216, 6.529, 0.175], [3.17, 3.096, 7.536], [7.219, 5.055, 3.349], [8.731, 0.456, 8.019], [4.554, 1.808, 10.097], [8.933, 5.644, 0.547], [8.526, 10.379, 2.109], [1.118, 1.522, 6.71], [6.698, 7.297, 9.674], [7.479, 5.381, 7.855], [4.967, 7.829, 3.707], [4.125, 6.404, 10.018], [3.44, 3.551, 2.716], [0.65, 3.198, 4.466], [9.768, 7.371, 9.284], [6.997, 3.262, 6.221], [8.724, 9.427, 10.105], [7.484, 3.772, 0.398], [5.831, 2.348, 3.393], [0.494, 10.08, 1.366], [1.287, 1.966, 9.263], [2.033, 5.81, 8.122], [5.528, 10.13, 9.25], [5.277, 3.968, 8.888]], "Ti": [[8.438, 5.824, 4.654], [6.243, 8.622, 2.693], [2.179, 2.552, 5.598], [4.385, 0.989, 4.057], [9.446, 9.111, 8.213], [2.99, 2.052, 8.995], [3.64, 5.065, 9.031], [7.371, 1.296, 2.876], [10.319, 1.633, 8.091], [9.528, 2.154, 4.523], [6.309, 2.762, 9.865], [2.254, 0.01, 1.601], [7.173, 5.381, 1.582], [0.139, 6.036, 1.462], [8.477, 7.607, 0.067], [9.348, 3.541, 10.437], [5.145, 10.258, 7.445], [2.11, 3.566, 1.4], [5.091, 0.411, 0.74], [0.914, 5.06, 4.279], [8.404, 3.982, 7.312], [5.094, 4.017, 3.132], [6.548, 7.018, 7.895], [7.509, 1.292, 6.715], [1.867, 9.626, 7.699], [7.943, 8.691, 5.686]], "Zr": [[4.451, 8.387, 9.778], [5.071, 3.637, 6.637]]}}, "structure_relaxed_by_dft": {"cubic_cell_side_angstrom": 10.53, "positions_angstrom": {"Al": [[3.474, 8.758, 4.661], [9.521, 9.056, 2.818], [2.662, 5.984, 6.442], [9.491, 0.154, 0.659], [1.263, 10.227, 4.317], [5.158, 6.649, 5.029], [1.082, 7.08, 8.98], [0.261, 8.052, 5.662]], "O": [[3.277, 0.283, 7.961], [6.706, 7.011, 5.735], [2.455, 4.477, 5.477], [1.187, 6.521, 5.445], [4.365, 5.53, 7.229], [5.451, 4.78, 1.537], [1.88, 9.305, 5.771], [9.799, 3.648, 8.639], [0.248, 4.068, 0.999], [5.607, 1.485, 7.276], [3.189, 9.945, 0.231], [9.2, 7.187, 5.613], [7.849, 1.129, 4.814], [9.257, 2.266, 6.556], [4.003, 0.843, 2.174], [1.663, 5.359, 2.582], [5.428, 9.059, 1.069], [2.868, 3.816, 10.229], [9.164, 4.578, 5.679], [4.159, 2.435, 5.249], [8.695, 2.569, 2.948], [7.141, 7.227, 1.632], [7.93, 8.199, 7.634], [0.211, 8.757, 4.007], [6.63, 1.392, 0.938], [2.488, 8.339, 8.891], [9.521, 9.497, 6.204], [7.958, 8.55, 3.78], [4.386, 10.137, 5.352], [9.695, 7.776, 1.586], [2.591, 9.447, 3.242], [5.041, 8.226, 7.787], [9.896, 5.757, 3.447], [10.391, 0.737, 4.104], [2.401, 1.153, 4.318], [5.065, 4.924, 4.777], [7.47, 2.545, 8.601], [6.792, 10.031, 6.464], [3.6, 7.258, 5.579], [0.457, 10.311, 8.602], [1.817, 1.833, 1.375], [6.011, 10.379, 3.285], [0.521, 8.073, 7.481], [9.505, 1.752, 10.5], [1.213, 6.54, 0.161], [3.173, 3.059, 7.495], [7.261, 5.091, 3.346], [8.742, 0.467, 8.042], [4.548, 1.815, 10.125], [8.946, 5.666, 0.554], [8.489, 10.386, 2.117], [1.094, 1.57, 6.677], [6.744, 7.32, 9.679], [7.419, 5.372, 7.831], [4.991, 7.856, 3.687], [4.153, 6.415, 10.049], [3.404, 3.528, 2.727], [0.657, 3.234, 4.458], [9.793, 7.4, 9.295], [6.995, 3.235, 6.241], [8.758, 9.441, 10.129], [7.516, 3.785, 0.393], [5.836, 2.341, 3.381], [0.43, 10.091, 1.491], [1.297, 1.977, 9.229], [2.032, 5.81, 8.127], [5.491, 10.148, 9.285], [5.236, 3.948, 8.894]], "Ti": [[8.495, 5.84, 4.633], [6.289, 8.657, 2.693], [2.189, 2.564, 5.585], [4.377, 0.982, 4.048], [9.469, 9.115, 8.228], [3.009, 2.065, 8.985], [3.641, 5.087, 9.053], [7.388, 1.291, 2.949], [10.34, 1.639, 8.086], [9.557, 2.177, 4.549], [6.296, 2.784, 9.903], [2.251, 0.004, 1.623], [7.179, 5.386, 1.584], [0.155, 6.06, 1.47], [8.493, 7.609, 0.074], [9.362, 3.539, 10.457], [5.14, 10.258, 7.445], [2.1, 3.557, 1.379], [5.118, 0.422, 0.726], [1.001, 5.079, 4.255], [8.394, 3.989, 7.309], [5.061, 3.993, 3.142], [6.554, 7.041, 7.897], [7.509, 1.285, 6.762], [1.888, 9.614, 7.709], [7.962, 8.707, 5.688]], "Zr": [[4.45, 8.403, 9.824], [5.07, 3.652, 6.639]]}}, "run_times": ["melt and quench on the learned potential PET-MAD-S 1.6 (with VASP's single points, to correct its pressure), 6 runs (99 to 104 atoms): 9,390 to 10,604 s each on 4 vCPUs (AMD EPYC).", "r²SCAN+rVV10 relaxation in VASP, 6 runs (99 to 104 atoms): 295 to 2,698 s each on 16 vCPUs (AMD EPYC, Intel Xeon).", "r²SCAN response to a field in VASP, 4 runs (101 to 104 atoms): 1,809 to 2,484 s each on 16 vCPUs (AMD EPYC).", "r²SCAN+rVV10 force constants in VASP, 4 runs (101 to 104 atoms): 826 to 5,542 s each on 16 vCPUs (AMD EPYC).", "r²SCAN+rVV10 elastic constants in VASP, 6 runs (99 to 104 atoms): 1,132 to 4,768 s each on 16 vCPUs (AMD EPYC, Intel Xeon).", "HSE06 levels in VASP, 4 runs (101 to 104 atoms): 165 to 607 s each on 16 vCPUs (AMD EPYC, Intel Xeon).", "r²SCAN optical spectrum in VASP, 4 runs (101 to 104 atoms): 522 to 1,283 s each on 16 vCPUs (AMD EPYC, Intel Xeon)."]}